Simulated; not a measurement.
{"formula": "BaCaMgIn", "space_group": "F-43m", "property": "relaxed structure and formation energy", "method": {"name": "r²SCAN", "program": "dft", "known_error": "On alloys and other crystals with few anions or none in our tests, it missed measured formation enthalpies by 0.05 eV per atom and volumes by 1.5% on average. Its competing phases and elements may have used any of our builds. Put on one zero, their energies agreed within 0.13 meV per atom in nine of ten, but about one magnetic run in fifty ended in another state."}, "notes": ["A learned potential took the relaxation's first steps, and DFT finished it. No distortion of lower symmetry was looked for, except any that an order of spins or orbitals brings, so the crystal may be unstable against one.", "The hull is built from a list of measured and predicted phases of these elements, in the same method. Most of those were relaxed by a learned potential and then loosely by DFT, which in a few left the potential's cell as it was.", "The states at the Fermi level are averaged over about 0.1 eV.", "The formation energy is relative to bcc Ba, fcc Ca, hcp Mg and tetragonal In.", "Our list of phases has no other structure of this formula, so none was compared."], "values": {"formation_energy_eV_per_atom": -0.313, "energy_above_hull_meV_per_atom": 65, "cohesive_energy_eV_per_atom": 2.37, "band_gap_eV": 0.0, "states_at_fermi_level_per_eV_per_atom": 0.72, "unenhanced_sommerfeld_coefficient_mJ_per_K2_per_mol_of_atoms": 1.7, "density_g_per_cm3": 3.82, "volume_Å3_per_atom": 34.43, "magnetic_order": "none", "dimensions_of_bonding": 3, "is_polar": false, "nearest_neighbours_Å": {"Ba–In": 3.55, "Ba–Mg": 3.55, "Ca–Mg": 3.55}, "neighbours": {"Ba": "4 Mg at 3.55 Å, 4 In at 3.55 Å and 6 Ca at 4.10 Å", "Ca": "4 Mg at 3.55 Å, 4 In at 3.55 Å and 6 Ba at 4.10 Å", "Mg": "4 Ca at 3.55 Å and 4 Ba at 3.55 Å", "In": "4 Ba at 3.55 Å and 4 Ca at 3.55 Å"}, "lowest_mixture_of_other_formulas": [{"formula": "Ba2MgIn", "space_group": "Cmcm", "share_of_atoms": 0.316, "formation_energy_eV_per_atom": -0.375, "structure_is_from": "Alexandria"}, {"formula": "Ca8In3", "space_group": "P-1", "share_of_atoms": 0.289, "formation_energy_eV_per_atom": -0.423, "structure_is_from": "the Materials Project"}, {"formula": "BaMgIn", "space_group": "P4/nmm", "share_of_atoms": 0.276, "formation_energy_eV_per_atom": -0.439, "structure_is_from": "Alexandria"}, {"formula": "CaMg2", "space_group": "P6_3/mmc", "share_of_atoms": 0.118, "formation_energy_eV_per_atom": -0.131, "structure_is_from": "the Materials Project"}], "energy_above_that_mixture_meV_per_atom": 65}, "structure": {"cell": {"a": 8.198}, "sites": [["Ba", "4a", 0, 0, 0], ["Ca", "4b", 0.5, 0.5, 0.5], ["Mg", "4c", 0.25, 0.25, 0.25], ["In", "4d", 0.75, 0.75, 0.75]], "relaxed_in": "r²SCAN", "before_relaxation": {"source": "a calculated one from the Alexandria database", "space_group": "F-43m", "cell": {"a": 8.2}, "sites": [["Ba", "4a", 0, 0, 0], ["Ca", "4b", 0.5, 0.5, 0.5], ["Mg", "4c", 0.25, 0.25, 0.25], ["In", "4d", 0.75, 0.75, 0.75]]}}, "notes_on_the_results": {"notes": ["No lower state came from starting with parallel or opposed spins."]}, "run_times": {"relaxation_and_ground_state": ["The learned potential PET-MAD, first guess at the structure, which DFT may not use (4 atoms): 9 s on 4 vCPUs (Intel Xeon).", "r²SCAN single point, 6 runs: from 5 s (4 atoms, 6×6×6 k-mesh, light settings) to 13 s (8 atoms, 108 k-points, spin-polarised, light settings) on 4 vCPUs (AMD EPYC), summing to 51 s.", "r²SCAN relaxation, 2 runs (4 atoms): 8 s (7×7×7 k-mesh, 3 steps) and 15 s (12×12×12 k-mesh, 2 steps) on 4 vCPUs (AMD EPYC).", "r²SCAN single point with band energies (4 atoms, 7×7×7 k-mesh, bands at 72 k-points): 12 s on 4 vCPUs (AMD EPYC).", "Together these used 6.3 vCPU-minutes."]}}